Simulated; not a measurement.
{"material": "amorphous SiO₂/largely crystalline HfO₂ with an oxide layer of 75% Ge and 25% Th", "family": "dipole layers between amorphous silica and largely crystalline hafnia", "design": {"dopant": "Ge", "codopant": "Th", "share": 25}, "added_cations_1e14_per_cm2": {"Ge": 5.44, "Th": 1.81}, "method": "Learned potentials made this structure. NEP89 quenched the two films, and PET-MAD relaxed them, and then, with every mass set to 25 u, melted the middle of the stack at 5000 K, held it at 3200 K for 4.5 ps, cooled it to 1400 K in 9 ps and then to 100 K, and relaxed it. r²SCAN at 500 eV (PAW, Γ point, dipole correction) then relaxed it for up to 12 steps, towards 0.12 eV/Å. Atoms tagged 0 stayed where the potentials put them, and those tagged 2 moved as one body. The undoped stacks' and crystalline oxides' values were calculated beforehand in the DFT code, with the same PAW files. A threshold shift is the vacuum step of a blank, which is the same stack with a layer of HfO₂, less this stack's.", "check_against_measurements": "This method missed its check: for six elements, differences between mean shifts were 0.32 V off, where 0.25 was allowed and predicting no change gives 0.44. That supports a large change's direction, and not its size. The other quantities are unchecked. No measured shift was compared for Ge. No measured shift was compared for Th.", "limits": "There is no silicon channel, gate metal or fixed charge, and the layer was put at the interface by hand. The potentials have no explicit long-range electrostatics. PET-MAD's energies favour large dipoles more than r²SCAN's do, so it probably exaggerates differences between layers. The slab's free faces can set its gap. The melt's height is fixed by an assumed volume for each oxide, which the added thickness mostly repeats.", "note": "This is one small glass. Its step scatters from glass to glass by 0.6 to 1.2 V, depending on the layer, so only the mean of many is a prediction. A state's shares are as the DFT code divides it among the atoms, and another division would give other shares.", "zero_of_the_shifts": "The blank only adds HfO₂ to HfO₂, which should shift nothing, yet its vacuum step lies 0.26 ± 0.05 V from that of the stack with no layer, for an unknown cause. So the zero of these shifts is unsure by about that much, and those from the blank were mostly more negative than the measured ones. This layer's mean shift is negative from the blank and positive from the stack with no layer, so the calculation doesn't show which way it moves a threshold.", "threshold_shift_of_all_cells_V": {"mean": -0.106, "standard_error": 0.07, "cells": 124, "mean_from_the_stack_with_no_layer": 0.166}, "r2SCAN": {"vacuum_step_hafnia_less_silica_eV": -1.752, "slab_gap_eV": 3.965, "highest_filled_state_shares": {"O": 0.94, "Si": 0.04, "Hf": 0.0, "Ge": 0.0, "Th": 0.02}, "lowest_empty_state_shares": {"O": 0.41, "Si": 0.0, "Hf": 0.59, "Ge": 0.0, "Th": 0.0}, "threshold_shift_V": 0.335, "largest_force_left_eV_per_angstrom": 0.473, "dopants": {"Ge": {"effective_coordination_number": 4.83, "oxygen_bond_angstrom": 1.814, "share_of_its_oxygens_on_Si": 0.4, "share_of_its_oxygens_on_Hf": 0.52}, "Th": {"effective_coordination_number": 5.71, "oxygen_bond_angstrom": 2.319, "share_of_its_oxygens_on_Si": 0.46, "share_of_its_oxygens_on_Hf": 0.54}}, "Si_O_Si_bridges": 38, "oxygens_on_one_Si": 20, "O_O_bonds": 0}, "structure_from_the_learned_potentials": {"cell_angstrom": [10.5, 10.5, 29.0], "elements": "O O O O O O Si O O O O O Si Si O O Si O O Si O O Si Si O O O Si O Si Si O O O O O Si O O O Si O O Si Si Si O Si Si Si Si Si O O Si Si O O O O O Si O O Si O O O O O O O Hf O Hf Hf O Hf Hf Hf O Hf O O O O O O O Hf Hf O Hf Hf O O O O Hf O O O Hf O O O O Hf O O O O O Hf O O O Hf Hf Hf O Hf O O O Hf Hf O O O O O O O O O O Hf Hf O O O Hf O Ge Th O O O Th O Ge O Ge O O O O O Ge O Ge Ge O O O O O", "tags": "110111010000111101000011111101010110011010100010111110011111100110000001211121212222122121212111212211212112111221112111122221221122122221211122111111111111111111111111", "positions_angstrom": [[7.051, 4.581, 10.883], [4.352, 10.087, 15.003], [5.738, 10.232, 6.116], [6.666, 6.214, 15.904], [2.116, 3.722, 11.029], [4.399, 2.384, 10.058], [6.43, 6.566, 7.345], [2.066, 6.528, 11.757], [1.25, 0.537, 7.229], [0.655, 1.933, 5.109], [3.642, 8.702, 6.554], [6.142, 5.999, 8.866], [4.048, 3.882, 13.935], [4.882, 6.373, 9.78], [10.051, 1.306, 8.894], [6.299, 0.28, 13.141], [0.728, 7.141, 7.746], [2.177, 1.789, 9.278], [9.621, 7.134, 5.199], [8.644, 1.46, 8.084], [10.139, 5.967, 7.503], [3.02, 0.403, 5.436], [3.722, 3.66, 10.886], [9.637, 1.743, 14.81], [8.79, 0.029, 12.192], [8.312, 1.94, 13.913], [0.98, 10.364, 11.608], [2.704, 7.302, 15.771], [0.461, 9.756, 5.004], [10.276, 10.116, 12.656], [0.999, 1.764, 8.266], [4.058, 5.03, 10.08], [2.16, 6.698, 7.093], [0.87, 7.06, 9.338], [7.378, 2.106, 11.488], [4.944, 6.432, 6.63], [1.363, 0.512, 5.613], [7.793, 2.558, 8.992], [10.325, 8.513, 12.827], [7.773, 0.113, 7.858], [3.626, 1.087, 9.422], [8.379, 9.39, 5.687], [6.817, 5.852, 13.282], [7.14, 9.61, 6.744], [4.124, 10.233, 6.494], [3.674, 7.267, 7.265], [2.782, 0.962, 12.988], [10.28, 2.947, 6.094], [2.866, 7.282, 12.887], [7.64, 1.084, 12.684], [2.59, 10.274, 11.92], [7.955, 3.261, 10.482], [9.478, 3.776, 10.662], [0.056, 8.493, 7.15], [9.87, 8.713, 5.697], [5.863, 9.82, 14.422], [1.97, 7.102, 14.311], [3.028, 8.857, 12.572], [4.396, 3.668, 12.383], [8.433, 6.807, 11.589], [0.246, 2.993, 14.706], [9.252, 5.818, 6.147], [8.962, 2.128, 6.632], [5.707, 6.886, 11.085], [6.956, 5.997, 11.691], [9.746, 4.379, 5.503], [3.961, 7.389, 8.86], [6.796, 8.162, 7.408], [7.65, 5.815, 6.552], [4.055, 0.388, 7.987], [0.745, 3.134, 7.409], [3.466, 10.446, 10.559], [5.249, 6.656, 22.466], [8.553, 6.199, 20.36], [2.147, 1.922, 14.567], [1.804, 6.604, 18.583], [5.248, 2.772, 23.939], [6.986, 9.99, 20.125], [3.498, 4.068, 23.569], [1.781, 1.522, 18.337], [1.749, 2.772, 23.942], [7.0, 9.319, 23.567], [10.499, 0.289, 22.181], [6.998, 2.818, 21.985], [10.302, 5.72, 13.188], [5.251, 8.024, 23.937], [5.248, 10.464, 23.991], [3.198, 3.048, 18.152], [3.496, 2.817, 21.984], [0.656, 5.102, 14.868], [3.499, 9.318, 23.567], [10.478, 0.452, 18.479], [6.996, 4.068, 23.569], [0.044, 4.09, 19.904], [1.978, 1.225, 16.363], [1.729, 2.799, 20.15], [3.499, 0.29, 22.178], [8.563, 3.535, 19.605], [8.746, 6.654, 22.467], [0.002, 8.069, 21.981], [1.794, 0.093, 20.417], [3.201, 7.9, 19.227], [10.499, 9.316, 23.568], [4.223, 6.808, 15.909], [3.5, 5.541, 22.18], [9.506, 5.246, 15.921], [5.228, 0.615, 20.437], [1.748, 6.654, 22.465], [8.798, 0.867, 20.387], [8.482, 7.451, 17.555], [3.166, 10.456, 18.346], [8.749, 8.023, 23.938], [8.748, 10.465, 23.996], [6.85, 4.762, 20.046], [4.893, 1.117, 17.054], [1.804, 5.433, 20.27], [10.499, 2.816, 21.987], [8.926, 1.89, 18.274], [10.378, 9.898, 20.126], [3.389, 4.007, 19.959], [0.428, 8.089, 19.17], [5.25, 1.405, 22.467], [3.5, 8.067, 21.982], [1.748, 5.214, 23.992], [5.248, 5.214, 23.994], [5.071, 7.13, 18.509], [1.748, 1.404, 22.469], [8.75, 2.774, 23.942], [2.515, 8.742, 16.467], [10.39, 5.712, 18.659], [8.745, 5.214, 23.995], [6.997, 5.54, 22.18], [5.325, 3.511, 19.67], [7.002, 8.069, 21.982], [1.748, 8.023, 23.936], [7.001, 0.292, 22.179], [1.749, 10.464, 23.995], [3.704, 9.711, 20.145], [10.498, 4.068, 23.571], [6.986, 10.324, 15.538], [5.191, 8.82, 17.366], [8.638, 8.769, 19.858], [8.75, 1.406, 22.47], [10.496, 5.54, 22.181], [5.58, 6.549, 14.464], [5.097, 3.759, 17.058], [7.44, 0.269, 18.313], [1.669, 6.216, 16.531], [5.089, 4.699, 14.846], [0.599, 5.313, 10.717], [6.05, 8.272, 14.099], [9.307, 7.196, 19.072], [4.204, 6.492, 13.268], [3.946, 9.905, 16.756], [5.544, 8.68, 19.842], [4.067, 2.538, 14.895], [8.803, 7.629, 14.739], [0.166, 2.994, 18.23], [7.088, 2.545, 17.188], [8.343, 6.55, 16.053], [3.67, 5.517, 18.384], [9.245, 7.178, 13.123], [6.58, 0.823, 16.877], [2.41, 4.135, 14.17], [9.281, 1.465, 16.328], [6.41, 5.461, 18.256], [0.078, 0.568, 14.029], [5.358, 6.194, 20.433]]}, "structure_after_r2SCAN": {"cell_angstrom": [10.5, 10.5, 29.0], "elements": "O O O O O O Si O O O O O Si Si O O Si O O Si O O Si Si O O O Si O Si Si O O O O O Si O O O Si O O Si Si Si O Si Si Si Si Si O O Si Si O O O O O Si O O Si O O O O O O O Hf O Hf Hf O Hf Hf Hf O Hf O O O O O O O Hf Hf O Hf Hf O O O O Hf O O O Hf O O O O Hf O O O O O Hf O O O Hf Hf Hf O Hf O O O Hf Hf O O O O O O O O O O Hf Hf O O O Hf O Ge Th O O O Th O Ge O Ge O O O O O Ge O Ge Ge O O O O O", "tags": "110111010000111101000011111101010110011010100010111110011111100110000001211121212222122121212111212211212112111221112111122221221122122221211122111111111111111111111111", "positions_angstrom": [[7.063, 4.532, 10.885], [4.392, 9.967, 14.777], [5.738, 10.232, 6.116], [6.629, 6.601, 15.987], [2.18, 3.626, 11.092], [4.442, 2.338, 10.089], [6.43, 6.566, 7.345], [2.166, 6.407, 11.691], [1.25, 0.537, 7.229], [0.655, 1.933, 5.109], [3.642, 8.702, 6.554], [6.142, 5.999, 8.866], [4.108, 4.073, 13.896], [4.857, 6.325, 9.761], [10.054, 1.313, 8.899], [6.42, 0.175, 13.023], [0.728, 7.141, 7.746], [2.204, 1.807, 9.252], [9.621, 7.134, 5.199], [8.644, 1.46, 8.084], [10.139, 5.967, 7.503], [3.02, 0.403, 5.436], [3.778, 3.63, 10.888], [9.811, 1.492, 14.748], [8.913, -0.033, 12.063], [8.455, 1.754, 13.914], [1.094, 10.169, 11.475], [2.639, 7.32, 15.674], [0.461, 9.756, 5.004], [10.379, 9.987, 12.52], [0.999, 1.764, 8.266], [4.031, 4.96, 9.971], [2.16, 6.698, 7.093], [0.87, 7.058, 9.336], [7.489, 2.09, 11.511], [4.944, 6.432, 6.63], [1.363, 0.512, 5.613], [7.795, 2.553, 8.989], [10.359, 8.396, 12.752], [7.773, 0.113, 7.858], [3.646, 1.084, 9.402], [8.379, 9.39, 5.687], [6.83, 5.73, 13.322], [7.14, 9.61, 6.744], [4.124, 10.233, 6.494], [3.674, 7.267, 7.265], [2.895, 0.873, 12.81], [10.28, 2.947, 6.094], [2.915, 7.18, 12.826], [7.765, 0.991, 12.627], [2.694, 10.131, 11.799], [7.995, 3.239, 10.475], [9.509, 3.768, 10.626], [0.056, 8.493, 7.15], [9.87, 8.713, 5.697], [5.907, 9.691, 14.239], [1.98, 7.15, 14.197], [3.188, 8.721, 12.441], [4.491, 3.749, 12.356], [8.37, 6.77, 11.608], [0.389, 2.795, 14.697], [9.252, 5.818, 6.147], [8.962, 2.128, 6.632], [5.629, 6.754, 11.133], [6.932, 5.918, 11.714], [9.746, 4.379, 5.503], [3.961, 7.389, 8.86], [6.796, 8.162, 7.408], [7.65, 5.815, 6.552], [4.055, 0.388, 7.987], [0.745, 3.134, 7.409], [3.531, 10.362, 10.444], [5.518, 5.728, 22.346], [8.929, 5.417, 20.198], [2.359, 1.832, 14.385], [2.136, 6.121, 18.438], [5.518, 1.844, 23.82], [7.294, 9.119, 20.003], [3.768, 3.14, 23.45], [1.92, 1.388, 18.128], [2.018, 1.844, 23.822], [7.269, 8.391, 23.447], [10.768, -0.639, 22.061], [7.268, 1.89, 21.865], [10.36, 5.612, 13.121], [5.52, 7.096, 23.818], [5.518, 9.536, 23.872], [3.379, 2.802, 17.945], [3.766, 1.889, 21.865], [0.638, 4.911, 14.801], [3.768, 8.39, 23.447], [10.809, 0.027, 18.403], [7.266, 3.14, 23.45], [0.178, 3.62, 19.8], [2.384, 0.912, 16.131], [1.97, 2.54, 19.956], [3.768, -0.638, 22.058], [8.757, 2.878, 19.553], [9.016, 5.726, 22.348], [0.272, 7.14, 21.861], [2.074, -0.659, 20.424], [3.508, 7.54, 18.715], [10.768, 8.388, 23.449], [4.216, 6.963, 15.859], [3.769, 4.612, 22.061], [9.389, 5.0, 15.744], [5.565, -0.202, 20.271], [2.018, 5.726, 22.345], [9.02, 0.114, 20.258], [8.705, 7.052, 17.585], [3.24, 10.326, 18.3], [9.018, 7.095, 23.819], [9.018, 9.537, 23.877], [7.064, 4.179, 19.773], [4.97, 0.915, 16.822], [2.141, 5.121, 20.183], [10.769, 1.888, 21.868], [9.042, 1.256, 18.186], [10.696, 9.334, 19.922], [3.778, 3.7, 19.834], [0.736, 7.554, 18.984], [5.519, 0.477, 22.347], [3.769, 7.139, 21.863], [2.018, 4.286, 23.873], [5.518, 4.286, 23.874], [5.331, 6.762, 17.823], [2.018, 0.476, 22.349], [9.019, 1.845, 23.822], [2.437, 8.759, 16.323], [10.712, 5.166, 18.473], [9.014, 4.286, 23.876], [7.267, 4.612, 22.06], [5.585, 2.887, 19.373], [7.272, 7.14, 21.862], [2.018, 7.094, 23.816], [7.27, -0.636, 22.06], [2.019, 9.535, 23.875], [3.934, 9.212, 19.778], [10.767, 3.14, 23.452], [7.009, 9.995, 15.408], [5.247, 9.051, 17.291], [9.019, 8.044, 19.936], [9.02, 0.477, 22.351], [10.766, 4.612, 22.062], [5.61, 6.517, 14.423], [5.358, 3.138, 16.862], [7.706, -0.56, 18.19], [1.727, 6.086, 16.363], [5.179, 4.722, 14.964], [0.705, 5.223, 10.625], [5.979, 8.151, 13.791], [9.647, 6.6, 18.998], [4.137, 6.214, 13.345], [3.784, 9.984, 16.508], [5.96, 7.797, 19.42], [4.176, 2.584, 14.727], [8.867, 7.465, 14.708], [0.24, 2.552, 18.082], [7.234, 1.738, 17.287], [8.373, 6.395, 16.013], [3.991, 5.141, 18.09], [9.295, 7.072, 13.075], [6.499, -0.026, 17.004], [2.45, 4.116, 14.129], [9.599, 1.039, 16.239], [6.702, 4.959, 17.996], [0.254, 0.416, 13.871], [5.405, 5.203, 20.353]]}, "run_times": ["melt and quench of 2 cells with the learned potential PET-MAD, 64 runs (168 atoms): 2,076 to 5,942 s each on 4 vCPUs (AMD EPYC, Intel Xeon).", "r²SCAN relaxation, 127 runs (168 atoms): 163 to 1,431 s each on 16 vCPUs (AMD EPYC, Intel Xeon).", "HSE06 single point, 4 runs (168 atoms): 518 to 877 s each on 16 vCPUs (AMD EPYC, Intel Xeon)."]}